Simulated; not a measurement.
{"formula": "V2Fe3Ge2", "space_group": "R3m", "property": "orbital make-up of the electronic states", "method": {"name": "r²SCAN, with Löwdin's projections of the states", "program": "our DFT code", "known_error": "In our tests on 61 crystals, our DFT code and VASP agreed within 0.05 eV on a centre and 1 point on a share nine times in ten, but another choice of orbitals often changes a share by 10 to 60% of itself, and typically moves a centre by 0.1 eV, or by 0.3 for an early metal's d and 0.7 for a metal's p."}, "notes": ["Our DFT code projects the states on free atoms' orbitals, made orthogonal by Löwdin's method, and our own script averages over energy, so counts and shares are approximate.", "A shell's centre is the mean energy of the middle 80% of its filled states, over all its element's atoms, and its marks are the means around their 10% and 90% points. Its count includes its share of the bonds, so a formally empty shell has one too.", "Energies are from the valence-band top, and states are counted down to −12 eV, or −17 for V 3d, Ge 4s and Ge 4p. A shell may have gaps between its marks, so its centre is a mean and needn't be a level. Weight in a distant band can pull a mark far out, and the centre too.", "The shares of the highest filled and the lowest empty state are means over any states that are degenerate with them. Those within 0.3 eV can differ, since a flatter band nearby can outweigh that state.", "The rest of the states lies in shells that aren't named, such as most elements' outer s, or in no orbital, as between the atoms. Most metals' empty p shells aren't projected on, so their neighbours' counts and shares take in part of that weight.", "The remaining notes are on the crystal's structure and ground state.", "r²SCAN puts the magnetic metals Cr, Fe and Co too low in energy beside many of their compounds, so one that has been made can seem unstable, most of all where that element is among its competing phases.", "In an intermetallic compound, boride, carbide or silicide of a transition metal, the gap in r²SCAN can be too wide as well as too narrow."], "structure": {"cell": {"a": 3.95, "c": 19.142}, "sites": [["V", "3a", 0, 0, 0], ["V", "3a", 0, 0, 0.4904], ["Fe", "3a", 0, 0, 0.1226], ["Fe", "3a", 0, 0, 0.6177], ["Fe", "3a", 0, 0, 0.8707], ["Ge", "3a", 0, 0, 0.2522], ["Ge", "3a", 0, 0, 0.7414]], "relaxed_in": "r²SCAN", "starting_structure": "a calculated one from the Open Quantum Materials Database"}, "values": {"filled_shells": {"V 3d": {"electrons_per_atom": 3.9, "centre_eV": -2.18, "lower_mark_eV": -4.6, "upper_mark_eV": -0.8}, "Fe 3d": {"electrons_per_atom": 7.1, "centre_eV": -1.75, "lower_mark_eV": -3.9, "upper_mark_eV": -0.5}, "Ge 4s": {"electrons_per_atom": 1.4, "centre_eV": -9.66, "lower_mark_eV": -10.9, "upper_mark_eV": -5.8}, "Ge 4p": {"electrons_per_atom": 3.2, "centre_eV": -3.94, "lower_mark_eV": -5.9, "upper_mark_eV": -1.4}}, "shares_within_0.3_eV_of_the_valence_band_top_percent": {"Fe 3d": 71, "V 3d": 19, "Ge 4p": 5, "the rest": 5}, "shares_within_0.3_eV_of_the_conduction_band_bottom_percent": {"V 3d": 86, "Fe 3d": 10, "Ge 4p": 2, "the rest": 2}, "shares_of_the_highest_filled_state_percent": {"Fe 3d": 55, "V 3d": 34, "Ge 4p": 2, "the rest": 8}, "shares_of_the_lowest_empty_state_percent": {"V 3d": 94, "Fe 3d": 4, "the rest": 2}}, "ground_state": {"method": "r²SCAN", "program": "our DFT code", "energy_above_hull_meV_per_atom": 86, "magnetic_order": "none"}, "run_times": {"this_property": ["Our DFT code, r²SCAN single point with density of states (7 atoms, 9×9×9 k-mesh, 17×17×17 k-mesh for the density of states): 31 s on 16 vCPUs (AMD EPYC)."]}}